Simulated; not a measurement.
{"formula": "Sc2Mn17", "space_group": "P1", "property": "altermagnetism and spin splitting", "method": {"name": "r²SCAN", "program": "dft", "known_error": "Its classing of a given order agreed with a second analysis for all 137 antiferromagnets in our tests, so it is as sure as the calculated order and structure."}, "notes": ["These values belong to the calculated collinear order, which may well not be the real one, and another order would have others.", "The remaining notes are on the crystal's structure and ground state.", "r²SCAN can give a metal moments that are too large, or that the real one lacks, and can choose the wrong order.", "r²SCAN's large moments on Mn made several metals' volumes over 5% too large in our tests."], "caution": "The crystal's structure or ground state is in some doubt; see the notes after the results.", "values": {"is_altermagnet": false, "largest_spin_moment_within_a_sphere_μB": 3.73}, "structure": {"cell": {"a": 6.694, "b": 6.743, "c": 6.744, "alpha": 81.45, "beta": 82.94, "gamma": 82.01}, "sites": [["Sc", "1a", 0, 0, 0], ["Sc", "1a", 0.3356, 0.3292, 0.3403], ["Mn", "1a", 0.0031, 0.0133, 0.5416], ["Mn", "1a", 0.0197, 0.5362, 0.0191], ["Mn", "1a", 0.1712, 0.6766, 0.6737], ["Mn", "1a", 0.3061, 0.8496, 0.317], ["Mn", "1a", 0.3202, 0.3237, 0.8265], ["Mn", "1a", 0.3756, 0.6587, 0.9844], ["Mn", "1a", 0.3853, 0.958, 0.6784], ["Mn", "1a", 0.516, 0.0178, 0.03], ["Mn", "1a", 0.5701, 0.583, 0.5661], ["Mn", "1a", 0.6539, 0.186, 0.6684], ["Mn", "1a", 0.6632, 0.6671, 0.1785], ["Mn", "1a", 0.6793, 0.3648, 0.9637], ["Mn", "1a", 0.682, 0.9689, 0.3733], ["Mn", "1a", 0.756, 0.7688, 0.7821], ["Mn", "1a", 0.8206, 0.3252, 0.3116], ["Mn", "1a", 0.9723, 0.6677, 0.3765], ["Mn", "1a", 0.9822, 0.3597, 0.668]], "relaxed_in": "r²SCAN", "starting_structure": "a calculated one from the Alexandria database"}, "ground_state": {"method": "r²SCAN", "program": "dft", "energy_above_hull_meV_per_atom": 57, "magnetic_order": "antiferromagnetic"}, "notes_on_the_results": {"notes": ["In the calculated order, spins are opposed in all of the Mn11–Mn6 pairs at 2.47 Å and in all of the Mn10–Mn5 pairs at 2.47 Å. An element's sites are numbered as they come in the structure. The real crystal's pattern can be another.", "It isn't an altermagnet, since a translation takes one spin's atoms to the other's, which makes the two spins' bands the same at every k-point. None of the orders that were searched is one.", "The remaining notes are on the crystal's structure and ground state.", "The crystal's relaxation began in space group R-3m with 19 atoms in the primitive cell, and didn't keep that symmetry.", "A non-collinear magnetic order, of which none was calculated, is likely to be lower."]}}